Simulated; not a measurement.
{"formula": "NiGa(BO3)2", "space_group": "P-1", "property": "magnetic ordering temperature, exchange couplings and magnons", "method": {"name": "r²SCAN+U (U = 2.4 eV on Ni) fit to collinear orders' energies, with a classical Monte Carlo", "program": "The DFT code and UppASD 6.0.2", "known_error": "On oxides and fluorides with a U it was mostly too low, and came within a quarter of the measured ordering temperature for 7 of 9 in our first test but only 1 of 11 in a second, where it gave 0.1 to 2 times the measured one, and it was far too high for a ferromagnetic iodide."}, "notes": ["These values belong to the calculated collinear order, which may well not be the real one, and another order would have others.", "The couplings are from the energies of collinear orders, with the relaxed crystal held. 22 runs were made, in cells of up to 40 atoms. The k-meshes have 60 to 120 points.", "The model leaves out anisotropy, which can hold a collinear order against a small gain.", "The Curie–Weiss temperature is much rougher than an ordering temperature, and can have the wrong sign where couplings compete.", "A coupling's neighbours are the number of such pairs that an atom of its first site has, on average.", "With the same couplings, quantum spins S would have mean-field and Curie–Weiss temperatures (S + 1)/S times as large as these classical ones.", "With a U the couplings and magnons may still be too strong. Classical spins order too low, which can hide that in the temperature.", "The remaining notes are on the crystal's structure and ground state.", "In our tests on oxides, the gap in r²SCAN with a U missed measured ones by 0.5 eV on average, and was about as often too wide as too narrow.", "r²SCAN+U can choose the wrong magnetic order, or give one to a crystal that really has none.", "With a U, an order of the d orbitals can distort a crystal far more than it really does."], "caution": "Some of these results are doubtful; see the notes after them.", "values": {"neel_temperature_K": null, "mean_field_temperature_K": null, "curie_weiss_temperature_K": -10, "model_keeps_the_order": false, "magnon_bandwidth_meV": null, "mean_spins_with_what_they_induce_μB": {"Ni": 1.0}, "chief_couplings": [{"pair": "Ni–Ni", "distance_Å": 4.5, "neighbours": 2, "spins": "opposed", "J_meV": -0.74}, {"pair": "Ni–Ni", "distance_Å": 4.54, "neighbours": 2, "spins": "opposed", "J_meV": -0.85}, {"pair": "Ni–Ni", "distance_Å": 4.64, "neighbours": 2, "spins": "parallel", "J_meV": 0.3}, {"pair": "Ni–Ni", "distance_Å": 5.34, "neighbours": 2, "spins": "parallel", "J_meV": 0.19}, {"pair": "Ni–Ni", "distance_Å": 5.37, "neighbours": 2, "spins": "opposed", "J_meV": 0.16}, {"pair": "Ni–Ni", "distance_Å": 5.52, "neighbours": 2, "spins": "parallel", "J_meV": 0.02}, {"pair": "Ni–Ni", "distance_Å": 6.99, "neighbours": 2, "spins": "opposed", "J_meV": 0.01}, {"pair": "Ni–Ni", "distance_Å": 7.76, "neighbours": 2, "spins": "parallel", "J_meV": -0.39}, {"pair": "Ni–Ni", "distance_Å": 8.28, "neighbours": 2, "spins": "parallel", "J_meV": 0.02}, {"pair": "Ni–Ni", "distance_Å": 8.35, "neighbours": 2, "spins": "parallel", "J_meV": 0.01}, {"pair": "Ni–Ni", "distance_Å": 9.0, "neighbours": 2, "spins": "parallel", "J_meV": -0.05}]}, "structure": {"cell": {"a": 4.498, "b": 4.539, "c": 5.34, "alpha": 89.67, "beta": 65.57, "gamma": 61.73}, "sites": [["Ni", "1a", 0, 0, 0], ["Ga", "1g", 0, 0.5, 0.5], ["B", "2i", 0.4901, 0.7566, 0.2446], ["O", "2i", 0.1947, 0.0555, 0.2426], ["O", "2i", 0.2045, 0.2399, 0.7551], ["O", "2i", 0.4808, 0.4617, 0.2578]], "relaxed_in": "r²SCAN+U (U = 2.4 eV on Ni)", "starting_structure": "a calculated one from the Alexandria database"}, "ground_state": {"method": "r²SCAN+U", "program": "dft", "energy_above_hull_meV_per_atom": 60, "magnetic_order": "antiferromagnetic"}, "notes_on_the_results": {"notes": ["They are fitted to E = −Σ J e·e over pairs of unit vectors, so a positive J favours parallel spins. There are 11 couplings, out to 9.0 Å, which take in those of longer bonds. The fit has no separate term for 8 bonds within that reach, the shortest at 7.03 Å, so their couplings are either missing or taken in by others. The fit misses the energies by 0.01 meV per spin, where those energies span 3.6 meV per spin.", "All of one atom's couplings add up to: Ni +3.01 meV. In such a sum each counts as positive where it favours this order. In the model, parallel spins lie 2.8 meV per spin above this order, with the structure held.", "Cooled in UppASD, the model ends in a spiral or canted state, 0.06 meV per spin below this order. That gain is 3.7% of the cooled state's energy. In that state the Ni–Ni pairs at 4.50 Å that are opposed in this order have a mean cosine of −0.69, and the Ni–Ni pairs at 7.76 Å that are parallel in this order have a mean cosine of +0.17.", "In a classical Monte Carlo (UppASD) the cooled state orders at 5.7 K, against 12 K in mean field. Since that state isn't the collinear order that was calculated, neither of its temperatures is given as a value.", "The remaining notes are on the crystal's structure and ground state.", "The crystal's relaxation began in space group R-3 with 10 atoms in the primitive cell, and didn't keep that symmetry."]}, "run_times": {"this_property": ["r²SCAN+U single point, 22 runs (spin-polarised): from 14 s (20 atoms, 120 k-points) to 43 s (40 atoms, 60 k-points) on 16 vCPUs (AMD EPYC), summing to 11 min.", "UppASD, classical Heisenberg Monte Carlo temperature scan with the model's ground state (2 spins and 22 couplings per cell, supercells of some thousands of spins): 30 s on 16 vCPUs (AMD EPYC).", "Together these used 3.0 vCPU-hours."]}}